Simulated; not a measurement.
{"stack_from_the_bottom_up": "NbSi2(0001) | about 3 O atoms per nm² | NbSi2(0001)", "subject": "The electrical resistance and the adhesion of a join that holds foreign atoms, such as an etch, a precursor or the air leaves, as at the floor of a via in a chip's wiring.", "series": ["Conductors on both sides of about 3 O atoms per nm² (what changes is the conductor)", "O between two crystals of NbSi2(0001) (what changes is its amount)"], "method": {"structure": "Plane-wave PAW r²SCAN in our DFT code, at 0 K, with a smooth cutoff centred on 540 eV and no spin–orbit coupling. The slab has 92 atoms and 60 Å², with vacuum beyond it and a dipole correction. Its crystals share one plane lattice, at which each bulk was relaxed along the normal. Each lead's outer planes keep that bulk's spacing, and the upper ones move as one block. The rest was relaxed with 12 k-points in the plane and 0.2 eV of Gaussian smearing, without spin.", "search": "The learned potentials PET-MAD-XS and PET-MAD proposed forms, in 1,440 relaxations and short anneals. Those varied each crystal's translation and twin, the foreign atoms' places, those of a compound's unlike atoms, and the number of each lead's atoms at its face (by whole formula units), which come from or go to its bulk. The first, independent searches ended 0.00, 0.02, 0.02 and 0.05 J/m² over PET-MAD's lowest, and others went on from their forms, so a lower one may well exist. r²SCAN relaxed 13 forms, and the lowest that kept both leads' crystals whole is given, whose start PET-MAD had put 0.02 J/m² over its own. The faces, their orientation and the repeat were chosen, and the foreign atoms were kept at the join and from forming a gas's molecules, so their loss wasn't tried.", "resistance": "Landauer transmission at zero bias between two semi-infinite perfect crystals, from plane-wave PAW DFT in our DFT code, in r²SCAN, PBEsol and LAK (the meta-GGA of Lebeda, Aschebrock and Kümmel), all on one structure. The junction's potential comes from a slab of 254 atoms, with about 15 Å or more of each crystal, k-points that span 38 Å or more, a Gaussian smearing of 0.1 eV and no search for lower electronic states. Each crystal's potential comes from a bulk run of its own. The plane waves fade out smoothly around 540 eV in r²SCAN, 510 eV in PBEsol and 570 eV in LAK. The conductance per area, G, is averaged over the electrons' energies at 300 K, with the atoms at rest, and is summed over 100 inequivalent k-points in r²SCAN, on a fixed mesh of 14×14. With G₁ and G₂ the perfect crystals' ballistic conductances, the specific resistance is 1/G − (1/G₁ + 1/G₂)/2, a formula that takes the arriving electrons' directions to be randomised. 1 fΩ m² is 10⁻¹⁵ Ω m².", "adhesion": "The work of separation is the least that was found for a cut at the join, with the foreign atoms free to take any place on either face, so a fast crack may need more. The leads' atoms only relax after each such move, though that can rebuild a face. None comes from or goes to the bulk on parting, so the faces keep any vacancies of the join. The potentials relaxed 698 partings, and r²SCAN their best 6. Those came from two independent searches, whose works differed by 0.04 J/m² (1.2%). They tried other places for the foreign atoms only in cuts that ran among them or within about a plane of the nearest, though then from any depth, and only relaxed the other cuts. Each half keeps the stack's plane lattice, and was shaken and relaxed by r²SCAN, with no other search for reconstructions. The energies are single points with 28 k-points and 0.15 eV of smearing, extrapolated to none, each with a search for lower electronic states, which tries other magnetic orders in r²SCAN only. PBEsol and RPBE use r²SCAN's structures, scaled evenly to their own mean volume of the two leads."}, "checks_and_errors": {"resistance": "This method missed its lab check. On sharp joins of 27 pairs of elemental metals, the main method differed from the resistances measured in cold, mostly sputtered multilayers by a factor of 1.8 on average, with 16 too high, and several off by over threefold. A magnet counted by a quarter of the sum of its two spins' resistances. Without the 4 pairs that mix most in those samples the mean factor was 1.6. Where two pairs' measurements differ by over 75%, it ordered them rightly 83% of the time. Through a layer of h-BN it was many orders of magnitude under the one measurement, whose transferred sheet may not have been in clean contact. We found no usable measurement for a conducting liner, a residue or a compound's join. As a second code, SIESTA with TBtrans repeated 88 of our smaller junctions in PBEsol, on the same structures and by the same formula. Of those, 53 had a liner or residue, and 81 were drawn at random. It gave no result on 2 more. It hadn't finished 2 more. Our DFT code's whole resistance differed from SIESTA's by a median 1.9%, and by at most 17%.", "adhesion": "Works of adhesion missed our lab check, on 12 similar pairs, nearly all with Cu. Clean cells at 0 K differed from the measurements, most of which were made hot, by 99% of their size on average (10 too high).", "our_tests_of_these_stacks": "In 12 stacks, longer leads with refined k-points moved the resistance by under 4%, but by 9% through graphene. In eight, denser k-points moved the work by under 1%. The structure is far less sure. Nearly tied forms have differed twofold in resistance. In ten such joins a repeat of 1.6 to 2 times the area, with nearly the same amount, changed the resistance by a median 11% and by up to 33%. It changed the work by a median 11% and by up to 43%, except that the weakest join's doubled. Those changes include any misses of the searches. In 12 drawn at random, a search of twice the effort from another seed ended over 0.01 J/m² lower twice and higher twice, by up to 0.09 J/m² (about 4% of a typical work). ", "limits": "A join with foreign atoms is in the lowest form that was found with the conductors' faces free to rearrange, and not as a process would leave it. Leads of one conductor are aligned or twinned, so their clean join has no ordinary grain boundary and little or no resistance, whereas two conductors' has its own. The repeat is too small for wide islands. Semilocal functionals can make an oxide or a halide conduct too well."}, "layers_in_r²SCAN": {"lower NbSi2": {"crystal": "C40", "surface_cells": 3, "principal_strains_in_the_plane_percent": [0.0, 0.0], "strain_along_the_normal_percent": 0.0}, "O": {"atoms": {"O": 2}, "atoms_per_nm2": 3.3, "range_of_their_heights_A": 1.03}, "upper NbSi2": {"crystal": "C40", "surface_cells": 3, "principal_strains_in_the_plane_percent": [0.0, 0.0], "strain_along_the_normal_percent": 0.0, "least_angle_between_its_closest_rows_and_those_of_the_crystal_below_deg": 0}, "the_conductor's_atoms_at_the_join_beyond_two_perfect_faces": 0}, "resistance": {"by_method": {"r²SCAN": {"specific_resistance_fOhm_m2": 2.09, "conductance_per_fOhm_m2": 0.2005, "perfect_crystal's_ballistic_conductance_per_fOhm_m2": 0.346, "percent_of_channels_reflected": 42.0, "change_in_the_resistance_on_every_other_k_point_percent": -1.4}, "PBEsol": {"specific_resistance_fOhm_m2": 2.05, "conductance_per_fOhm_m2": 0.2058, "perfect_crystal's_ballistic_conductance_per_fOhm_m2": 0.357, "percent_of_channels_reflected": 42.3, "change_in_the_resistance_on_every_other_k_point_percent": -0.7}, "LAK": {"specific_resistance_fOhm_m2": 2.12, "conductance_per_fOhm_m2": 0.1975, "perfect_crystal's_ballistic_conductance_per_fOhm_m2": 0.339, "percent_of_channels_reflected": 41.8, "change_in_the_resistance_on_every_other_k_point_percent": -2.1}}, "range_across_methods_as_percent_of_their_mean": 3.1, "what_it_adds_to_a_via_of_10_by_10_nm_in_r²SCAN_ohm": 20.9}, "adhesion": {"the weakest cut": {"work_of_separation_J_m2": {"r²SCAN": 3.02, "PBEsol": 3.47, "RPBE": 2.45}, "O_atoms_on_each_half": {"lower": 0, "upper": 2}, "outer_layers_of_each_relaxed_half_ending_at_its_face": {"lower": "6 Si + 3 Nb / 6 Si + 3 Nb / 1 Si", "upper": "6 Si + 3 Nb / 4 Si + 3 Nb / 2 O + 1 Si"}, "work_functions_of_the_parted_faces_in_r²SCAN_eV": {"lower half": 4.62, "upper half": 4.78}}}, "other_low_forms": [{"r²SCAN_energy_over_the_given_form_J_m2": 0.001, "r²SCAN_specific_resistance_fOhm_m2": 2.09}, {"r²SCAN_energy_over_the_given_form_J_m2": 0.004, "r²SCAN_specific_resistance_fOhm_m2": 3.08}], "with_copper_for_comparison": {"Cu(111) | about 3 O atoms per nm² | Cu(111)": {"specific_resistance_fOhm_m2": {"r²SCAN": 0.345, "PBEsol": 0.337, "LAK": 0.352}, "work_of_separation_J_m2": {"r²SCAN": 2.54, "PBEsol": 2.65, "RPBE": 1.66}}}, "bonds_and_charges_in_r²SCAN": {"O": {"its_atoms": {"O": {"atoms": 2, "mean_bader_charge_e": -1.67, "mean_hirshfeld_moment_muB": 0.0}}, "their_neighbours": {"O-O": {"shortest_A": 2.24}, "O-Si": {"shortest_A": 1.69, "within_2.12_A": {"for_each_atom": 2.0, "mean_A": 1.73}}, "O-Nb": {"shortest_A": 2.09, "within_2.53_A": {"for_each_atom": 1.5, "mean_A": 2.13}}}, "the_leads'_atoms_that_it_touches_beyond_that_range": {"Si": {"atoms": 3, "mean_bader_charge_e": 0.49, "mean_hirshfeld_moment_muB": 0.0}, "Nb": {"atoms": 2, "mean_bader_charge_e": 1.11, "mean_hirshfeld_moment_muB": 0.0}}}, "the leads' deeper relaxed planes": {"lower NbSi2": {"Si": {"atoms": 12, "mean_bader_charge_e": -0.45, "mean_hirshfeld_moment_muB": 0.0}, "Nb": {"atoms": 6, "mean_bader_charge_e": 0.9, "mean_hirshfeld_moment_muB": 0.0}}, "upper NbSi2": {"Nb": {"atoms": 6, "mean_bader_charge_e": 0.89, "mean_hirshfeld_moment_muB": 0.0}, "Si": {"atoms": 12, "mean_bader_charge_e": -0.45, "mean_hirshfeld_moment_muB": 0.0}}}, "net_bader_charge_e_per_nm2": {"O": -5.6}}, "notes": ["From the bottom up, the repeat's layers of atoms around the O are 6 Si + 3 Nb / 6 Si + 3 Nb / 1 O / 6 Si + 3 Nb + 1 O (over 0.7 Å) / 6 Si + 3 Nb, with 2.2, 0.9, 1.4 and 2.2 Å between their mean heights. The plane there that the fewest bonds between the leads' atoms cross has 80% as many as in the lower crystal, counting a bond as fading from 2.69 to 3.0 Å.", "On parting, 2 Si of the leads moved by over 1 Å (up to 1.5), and the work includes whatever that rebuilding gains.", "r²SCAN found moments of up to 0.3 μB in the stack, 0.4 μB in the lower half and 0.4 μB in the upper half, counting the slab's far faces. The other methods' single points lost them, so those moments may be an artefact of r²SCAN."], "structure": {"about": "The relaxed slab. Its first 18 atoms and its next 18 are perfect crystal, which the lower and the upper lead continue.", "cell_A": [[8.3041, 0.0, 0.0], [-4.1521, 7.1916, 0.0], [0.0, 0.0, 34.0]], "atoms_A": [["Si", 0.76, 3.596, 8.694], ["Si", 4.912, 1.199, 8.694], ["Si", -3.392, 5.993, 8.694], ["Si", 7.544, 1.199, 8.694], ["Si", -0.76, 5.993, 8.694], ["Si", 3.392, 3.596, 8.694], ["Nb", -2.076, 3.596, 8.694], ["Nb", 2.076, 1.199, 8.694], ["Nb", 2.076, 5.993, 8.694], ["Si", -2.734, 7.133, 6.5], ["Si", 1.418, 4.736, 6.5], ["Si", 5.57, 2.338, 6.5], ["Si", -1.418, 4.853, 6.5], ["Si", 2.734, 2.456, 6.5], ["Si", 6.886, 0.059, 6.5], ["Nb", 0.0, 2.397, 6.5], ["Nb", 4.152, 0.0, 6.5], ["Nb", 4.152, 4.794, 6.5], ["Nb", -0.025, 4.776, 24.226], ["Nb", 4.127, 2.379, 24.226], ["Nb", 4.127, 7.173, 24.226], ["Si", 5.545, 0.04, 24.226], ["Si", -2.759, 4.835, 24.226], ["Si", 1.393, 2.437, 24.226], ["Si", -1.443, 7.114, 24.226], ["Si", 2.709, 4.717, 24.226], ["Si", 6.861, 2.32, 24.226], ["Nb", -0.025, 7.173, 26.419], ["Nb", 4.127, 4.776, 26.419], ["Nb", -0.025, 2.379, 26.419], ["Si", 2.709, 2.437, 26.419], ["Si", 6.861, 0.04, 26.419], ["Si", -1.443, 4.835, 26.419], ["Si", 1.393, 4.717, 26.419], ["Si", 5.545, 2.32, 26.419], ["Si", -2.759, 7.114, 26.419], ["Si", 0.589, 3.521, 15.32], ["Si", 4.934, 1.149, 15.36], ["Si", -3.348, 6.026, 15.294], ["Si", 7.537, 1.175, 15.316], ["Si", -0.799, 5.977, 15.304], ["Si", 3.641, 3.311, 15.141], ["Nb", 6.214, 3.587, 15.34], ["Nb", 2.078, 1.199, 15.338], ["Nb", 2.046, 6.026, 15.134], ["Si", -2.719, 7.14, 13.094], ["Si", 1.433, 4.694, 13.076], ["Si", 5.575, 2.338, 13.084], ["Si", -1.423, 4.839, 13.096], ["Si", 2.691, 2.441, 13.056], ["Si", 6.898, 0.072, 13.045], ["Nb", -0.01, 2.387, 13.081], ["Nb", 0.015, 7.167, 13.108], ["Nb", 4.161, 4.803, 13.063], ["Si", 6.89, 2.344, 10.883], ["Si", -1.398, 7.136, 10.89], ["Si", 2.742, 4.731, 10.876], ["Si", 1.4, 2.454, 10.87], ["Si", 5.558, 0.058, 10.884], ["Si", -2.741, 4.853, 10.885], ["Nb", 0.012, 0.009, 10.881], ["Nb", -0.001, 4.794, 10.891], ["Nb", 4.15, 2.394, 10.885], ["Nb", -0.05, 4.767, 17.593], ["Nb", 4.164, 2.275, 17.615], ["Nb", 0.032, 0.04, 17.583], ["Si", 5.674, 0.338, 17.923], ["Si", -2.765, 4.853, 17.565], ["Si", 1.391, 2.415, 17.557], ["Si", -1.404, 7.112, 17.576], ["Si", 2.595, 4.522, 17.832], ["Si", -1.358, 2.371, 17.539], ["Nb", 4.097, 0.004, 19.877], ["Nb", 4.129, 4.773, 19.797], ["Nb", -0.022, 2.378, 19.811], ["Si", 2.718, 2.416, 19.832], ["Si", 6.96, 0.014, 19.897], ["Si", -1.458, 4.84, 19.81], ["Si", 1.292, 4.731, 19.916], ["Si", 5.545, 2.35, 19.837], ["Si", -2.756, 7.124, 19.814], ["Nb", 2.052, 1.174, 22.03], ["Nb", 2.051, 5.975, 22.052], ["Nb", 6.207, 3.582, 22.031], ["Si", -0.788, 5.972, 22.052], ["Si", 3.372, 3.586, 22.024], ["Si", 7.529, 1.206, 22.043], ["Si", 4.898, 1.182, 22.039], ["Si", -3.423, 5.967, 22.035], ["Si", 0.726, 3.55, 22.043], ["O", 2.997, 4.478, 16.174], ["O", 1.726, 6.01, 17.208]]}, "run_times": ["r²SCAN relaxation of a bulk crystal, in our DFT code (9 atoms): 17 s on 16 vCPUs (Intel Xeon).", "r²SCAN relaxation of the bulk crystals on their common plane lattice, in our DFT code (9 atoms): 41 s on 16 vCPUs (Intel Xeon).", "search for the stack's forms with the learned potentials PET-MAD-XS and PET-MAD, 7 runs (92 atoms): 920 to 1,503 s each on 16 vCPUs (AMD EPYC, Intel Xeon).", "r²SCAN relaxation of the stack, in our DFT code, 13 runs (89 to 92 atoms): 238 to 1,195 s each on 16 vCPUs (AMD EPYC, Intel Xeon).", "r²SCAN single point of a strained bulk crystal, in our DFT code (9 atoms): 36 s on 16 vCPUs (AMD EPYC).", "r²SCAN single point, in our DFT code, 5 runs (46 to 92 atoms): 863 to 3,882 s each on 16 vCPUs (AMD EPYC, Intel Xeon).", "search for the weakest cut with the learned potentials PET-MAD-XS and PET-MAD, 2 runs (92 atoms): 160 to 170 s each on 16 vCPUs (AMD EPYC).", "r²SCAN relaxation of one of the parted halves, in our DFT code, 12 runs (38 to 54 atoms): 46 to 279 s each on 16 vCPUs (AMD EPYC, Intel Xeon).", "PBEsol relaxation of a bulk crystal, in our DFT code (9 atoms): 18 s on 16 vCPUs (AMD EPYC).", "PBEsol single point, in our DFT code, 2 runs (46 atoms): 107 to 325 s each on 16 vCPUs (AMD EPYC, Intel Xeon).", "RPBE relaxation of a bulk crystal, in our DFT code (9 atoms): 13 s on 16 vCPUs (AMD EPYC).", "RPBE single point, in our DFT code, 2 runs (46 atoms): 118 to 173 s each on 16 vCPUs (AMD EPYC).", "PBEsol single point, in our DFT code (92 atoms): 14 s on one H100.", "RPBE single point, in our DFT code (92 atoms): 25 s on one H100.", "r²SCAN transmission in our DFT code, 3 runs (254 atoms): 113 to 140 s each on one H100.", "PBEsol transmission in our DFT code (254 atoms): 119 s on one H100.", "LAK transmission in our DFT code (254 atoms): 137 s on one H100."]}